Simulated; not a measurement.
{"material": "amorphous Y₀.₉Hf₀.₁O₁.₅₅ on SiGe₃", "family": "amorphous insulators on silicon, germanium and other cubic channels", "design": {"channel": "SiGe3", "host": "Y", "guest": "Hf", "share": 0.1, "nitrogen": 0}, "what": "one cell of amorphous Y₀.₉Hf₀.₁O₁.₅₅", "formula": "Hf4Y36O62", "method": "Quenched from the melt with the learned potential PET-MAD, which also gave the vibrations, and relaxed with its cell in r²SCAN (our DFT code). The gap with vibrations is from one snapshot, so its difference from the gap at rest is noisy. A gap is at Γ. It passes over one filled level for every 20 anions, and up to as many empty ones that are spread over fewer than ten atoms. The optical permittivity is from r²SCAN in VASP.", "check_against_measurements": {"summary": "This method failed its check, against internal photoemission from one group on 12 channels and photoemission from seven groups on silicon. Between channels, a change in the insulator's conduction edge over the channel's valence edge was 0.68 eV off (root mean square), where 0.5 was allowed and predicting no change gives 0.70. A change of insulator was 0.69 eV off for electrons, against 0.64, and 0.87 for holes, against 0.92. Without silica, both were about twice as far off as predicting no change. Against internal photoemission, the conduction edges of insulators other than silica lay 0.5 eV too low on silicon, on average, and 0.5 eV too high on germanium. Barriers for holes were 0.7 eV too high on average, and Al₂O₃'s and HfO₂'s on silicon 0.9 to 2.3 eV too high. Nine of the alloy channels weren't compared, SiGe among them. The channel's gap, which the barrier for electrons subtracts, is unchecked, as are the density, the permittivity and the bonds.", "properties": {}}, "caveats": ["By our own rule, a cell is partly crystallised if its cations' strongest Bragg peak is over half a perfect crystal's. Glassy ones have 0.15 to 0.4 of it, and some lie between.", "The hybrid's gaps of these glasses can miss those of real films by about 2 eV either way. Silica's is 9.9 eV against a measured 8.9 (Afanas'ev and Stesmans, 2000)."], "quench_ps": 14.1, "partly_crystallised": false, "density_g_cm3": 5.522, "optical_permittivity_zz": 3.861, "gap_ev": {"r2scan": 4.083, "hse06": 5.059, "dielectric_dependent_pbe0": 5.873, "dielectric_dependent_pbe0_with_vibrations": 5.558}, "cations": {"Hf": {"anions_around": 6.0, "median_bond_angstrom": 2.081}, "Y": {"anions_around": 6.417, "median_bond_angstrom": 2.312}}, "largest_force_left_ev_angstrom": 0.024, "structure_from_learned_potential": {"lattice_angstrom": [[11.387, 0.0, 0.0], [0.0, 11.387, 0.0], [0.0, 0.0, 11.387]], "sites_fractional": [["O", 0.6719, 0.5431, 0.1908], ["O", 0.9803, 0.6139, 0.8289], ["Y", 0.8161, 0.0381, 0.4706], ["O", 0.8849, 0.5851, 0.5641], ["Y", 0.8077, 0.5193, 0.7546], ["Y", 0.2761, 0.6651, 0.5079], ["O", 0.4541, 0.487, 0.1236], ["Y", 0.662, 0.2443, 0.7089], ["O", 0.0058, 0.868, 0.7891], ["O", 0.6797, 0.8917, 0.5056], ["Y", 0.8646, 0.0135, 0.8587], ["O", 0.2825, 0.4983, 0.8642], ["Y", 0.6508, 0.7229, 0.909], ["O", 0.4877, 0.3001, 0.6574], ["O", 0.4295, 0.002, 0.2801], ["Y", 0.1078, 0.5151, 0.9603], ["Y", 0.7573, 0.133, 0.1444], ["Y", 0.5217, 0.6073, 0.2798], ["O", 0.5706, 0.2113, 0.135], ["Y", 0.296, 0.4025, 0.214], ["O", 0.44, 0.7628, 0.5538], ["Y", 0.5568, 0.1157, 0.9592], ["Y", 0.5356, 0.1698, 0.3345], ["Hf", 0.9341, 0.2273, 0.6447], ["O", 0.7721, 0.4794, 0.9467], ["O", 0.6654, 0.4472, 0.646], ["O", 0.3804, 0.5101, 0.6404], ["O", 0.2507, 0.0268, 0.7856], ["O", 0.2263, 0.544, 0.1088], ["O", 0.792, 0.322, 0.1364], ["Y", 0.3779, 0.6155, 0.9925], ["O", 0.8717, 0.7204, 0.3097], ["O", 0.5187, 0.5614, 0.8556], ["Y", 0.5475, 0.6119, 0.6368], ["O", 0.9144, 0.9293, 0.0403], ["O", 0.888, 0.4422, 0.3307], ["O", 0.0226, 0.656, 0.1053], ["O", 0.9089, 0.9682, 0.2832], ["O", 0.0113, 0.1273, 0.7774], ["O", 0.7153, 0.1078, 0.3279], ["Y", 0.9872, 0.3032, 0.2205], ["Y", 0.1829, 0.4117, 0.6975], ["Y", 0.9791, 0.7653, 0.9562], ["Hf", 0.4343, 0.4035, 0.7993], ["O", 0.1361, 0.5727, 0.5988], ["O", 0.3624, 0.5321, 0.3776], ["O", 0.1293, 0.3757, 0.3301], ["Y", 0.5, 0.9022, 0.4336], ["O", 0.1293, 0.8721, 0.2154], ["Y", 0.1105, 0.9842, 0.652], ["Y", 0.1649, 0.2008, 0.4422], ["O", 0.5737, 0.3477, 0.3898], ["O", 0.5534, 0.3096, 0.8917], ["O", 0.8375, 0.3241, 0.7608], ["O", 0.5138, 0.071, 0.5208], ["O", 0.0368, 0.3461, 0.5728], ["O", 0.9559, 0.1634, 0.0806], ["O", 0.147, 0.8119, 0.5533], ["Y", 0.732, 0.4188, 0.4554], ["Y", 0.7709, 0.723, 0.4719], ["O", 0.4686, 0.7905, 0.9575], ["O", 0.5336, 0.0803, 0.7706], ["O", 0.2477, 0.268, 0.0784], ["Hf", 0.1837, 0.7036, 0.1764], ["O", 0.2679, 0.2951, 0.5691], ["O", 0.198, 0.7456, 0.9819], ["Y", 0.8827, 0.3135, 0.952], ["O", 0.9131, 0.8466, 0.5331], ["Y", 0.0326, 0.502, 0.4408], ["Y", 0.2878, 0.9096, 0.9281], ["O", 0.781, 0.0684, 0.6793], ["Y", 0.2939, 0.112, 0.1762], ["O", 0.3457, 0.2442, 0.3269], ["O", 0.752, 0.156, 0.9351], ["O", 0.2438, 0.0565, 0.5371], ["O", 0.3659, 0.7276, 0.1817], ["Y", 0.0085, 0.7164, 0.6591], ["O", 0.6251, 0.5937, 0.4559], ["O", 0.999, 0.1024, 0.5269], ["Y", 0.4889, 0.8819, 0.1403], ["O", 0.7902, 0.2458, 0.5378], ["Y", 0.03, 0.8297, 0.3815], ["O", 0.1117, 0.1292, 0.2635], ["O", 0.9934, 0.4213, 0.0793], ["O", 0.7946, 0.7178, 0.0387], ["O", 0.6984, 0.6923, 0.7219], ["O", 0.4012, 0.0231, 0.0318], ["Y", 0.6198, 0.3974, 0.0685], ["Y", 0.8547, 0.5524, 0.1521], ["Y", 0.3729, 0.1355, 0.6587], ["Y", 0.6363, 0.9431, 0.6887], ["O", 0.5999, 0.7956, 0.2802], ["Hf", 0.0316, 0.0127, 0.15], ["O", 0.1663, 0.0277, 0.0306], ["O", 0.7143, 0.8946, 0.8508], ["O", 0.1368, 0.6629, 0.3497], ["O", 0.0692, 0.3534, 0.8556], ["Y", 0.7794, 0.8436, 0.1833], ["Y", 0.4153, 0.3834, 0.4909], ["O", 0.3065, 0.2742, 0.8023], ["Y", 0.1716, 0.1923, 0.9087], ["O", 0.6546, 0.9699, 0.0942]]}, "structure_after_r2scan": {"lattice_angstrom": [[11.556, 0.103, 0.1], [0.103, 11.535, 0.079], [0.1, 0.079, 11.072]], "sites_fractional": [["O", 0.6782, 0.5206, 0.2193], ["O", 0.9755, 0.6189, 0.8372], ["Y", 0.8202, 0.0319, 0.4688], ["O", 0.8942, 0.5885, 0.5711], ["Y", 0.8081, 0.5187, 0.7496], ["Y", 0.2748, 0.6621, 0.5062], ["O", 0.4616, 0.4937, 0.1197], ["Y", 0.6628, 0.2541, 0.7085], ["O", 0.0074, 0.8716, 0.7927], ["O", 0.6798, 0.8889, 0.5067], ["Y", 0.8634, 0.0149, 0.8543], ["O", 0.2808, 0.4984, 0.8649], ["Y", 0.6543, 0.728, 0.9046], ["O", 0.4877, 0.3018, 0.6575], ["O", 0.4289, 0.9995, 0.2814], ["Y", 0.1062, 0.5176, 0.962], ["Y", 0.7618, 0.1284, 0.1424], ["Y", 0.5215, 0.6081, 0.2805], ["O", 0.5764, 0.2122, 0.1401], ["Y", 0.3004, 0.4013, 0.2095], ["O", 0.4363, 0.7539, 0.5463], ["Y", 0.5555, 0.1205, 0.9652], ["Y", 0.5348, 0.1612, 0.3375], ["Hf", 0.931, 0.2282, 0.6351], ["O", 0.7699, 0.4791, 0.9533], ["O", 0.6683, 0.4464, 0.6403], ["O", 0.379, 0.5074, 0.6379], ["O", 0.2471, 0.0321, 0.7868], ["O", 0.2293, 0.5452, 0.1079], ["O", 0.7968, 0.3112, 0.145], ["Y", 0.3781, 0.6187, 0.9862], ["O", 0.8657, 0.7235, 0.3155], ["O", 0.5138, 0.5619, 0.8464], ["Y", 0.5434, 0.6071, 0.639], ["O", 0.9087, 0.9366, 0.0449], ["O", 0.8959, 0.4457, 0.3291], ["O", 0.0243, 0.6548, 0.1079], ["O", 0.9118, 0.9696, 0.2887], ["O", 0.0065, 0.1302, 0.7756], ["O", 0.7052, 0.0792, 0.3245], ["Y", 0.9915, 0.3044, 0.2203], ["Y", 0.1837, 0.4093, 0.6984], ["Y", 0.9752, 0.77, 0.963], ["Hf", 0.4304, 0.4014, 0.802], ["O", 0.1369, 0.5712, 0.602], ["O", 0.3639, 0.5311, 0.3734], ["O", 0.1343, 0.377, 0.3258], ["Y", 0.503, 0.8955, 0.433], ["O", 0.1235, 0.8687, 0.2117], ["Y", 0.1114, 0.9861, 0.6503], ["Y", 0.1649, 0.205, 0.444], ["O", 0.5715, 0.3368, 0.3895], ["O", 0.554, 0.3143, 0.8954], ["O", 0.8388, 0.3271, 0.7566], ["O", 0.5112, 0.0603, 0.528], ["O", 0.0419, 0.3418, 0.5689], ["O", 0.9657, 0.1663, 0.0729], ["O", 0.1463, 0.8117, 0.5536], ["Y", 0.7259, 0.4217, 0.4325], ["Y", 0.7704, 0.72, 0.4902], ["O", 0.472, 0.7914, 0.9503], ["O", 0.5333, 0.0906, 0.7747], ["O", 0.2458, 0.2673, 0.08], ["Hf", 0.1855, 0.7038, 0.174], ["O", 0.2709, 0.2941, 0.5698], ["O", 0.1999, 0.7489, 0.979], ["Y", 0.8854, 0.3134, 0.9508], ["O", 0.9104, 0.8469, 0.5394], ["Y", 0.0356, 0.5023, 0.4405], ["Y", 0.2874, 0.9123, 0.9279], ["O", 0.7782, 0.0767, 0.6749], ["Y", 0.2922, 0.1105, 0.181], ["O", 0.3471, 0.2415, 0.3261], ["O", 0.7525, 0.1584, 0.9346], ["O", 0.2448, 0.0613, 0.538], ["O", 0.3634, 0.7306, 0.1792], ["Y", 0.0118, 0.7181, 0.6645], ["O", 0.6264, 0.5959, 0.4551], ["O", 1.0, 0.1008, 0.5231], ["Y", 0.4874, 0.8823, 0.1348], ["O", 0.7947, 0.2506, 0.5228], ["Y", 0.024, 0.8234, 0.3811], ["O", 0.1104, 0.1282, 0.2654], ["O", 0.9878, 0.4248, 0.0781], ["O", 0.7897, 0.722, 0.0456], ["O", 0.6993, 0.6849, 0.7145], ["O", 0.3995, 0.0255, 0.0302], ["Y", 0.6255, 0.3941, 0.0764], ["Y", 0.8531, 0.5554, 0.1534], ["Y", 0.3717, 0.138, 0.6617], ["Y", 0.6332, 0.9588, 0.6858], ["O", 0.5957, 0.7925, 0.273], ["Hf", 0.0323, 0.0153, 0.1516], ["O", 0.1693, 0.0276, 0.0336], ["O", 0.7204, 0.8914, 0.8414], ["O", 0.1359, 0.6608, 0.351], ["O", 0.0696, 0.3554, 0.8567], ["Y", 0.7731, 0.8505, 0.1914], ["Y", 0.4145, 0.3814, 0.4882], ["O", 0.3062, 0.2745, 0.8076], ["Y", 0.1665, 0.1915, 0.9115], ["O", 0.6494, 0.9721, 0.0886]]}, "run_times": ["r²SCAN and HSE06 on the channel's crystal in our DFT code (8 atoms): 227 s on 16 vCPUs (AMD EPYC).", "melt, quench and vibrations of the glass with PET-MAD, 6 runs (102 atoms): 1,525 to 1,653 s each on 4 vCPUs (AMD EPYC).", "r²SCAN relaxation of the glass in our DFT code, 6 runs (102 atoms): 103 to 610 s each on 16 vCPUs (AMD EPYC, Intel Xeon).", "levels of the glass in our DFT code, once with HSE06 and twice with dielectric-dependent PBE0, 6 runs (102 atoms): 237 to 523 s each on 16 vCPUs (AMD EPYC).", "melt and quench of the insulator on the channel with PET-MAD, 10 runs (224 atoms): 511 to 1,860 s each on 16 vCPUs (AMD EPYC, Intel Xeon).", "r²SCAN relaxation of the stack in our DFT code, 10 runs (224 atoms): 232 to 543 s each on 16 vCPUs (AMD EPYC, Intel Xeon)."]}